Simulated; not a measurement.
{"formula": "Rb2BaPuO5", "space_group": "Immm", "property": "magnetic ordering temperature, exchange couplings and magnons", "method": {"name": "r²SCAN+U (U = 1 eV on Pu) fit to collinear orders' energies, with a classical Monte Carlo", "program": "The DFT code and UppASD 6.0.2", "known_error": "Our tests had too few crystals with such spins to give its error."}, "notes": ["The couplings are from the energies of collinear orders, with the relaxed crystal held. 16 runs were made, in cells of up to 36 atoms. The k-meshes have 15 to 36 points.", "The Curie–Weiss temperature is much rougher than an ordering temperature, and can have the wrong sign where couplings compete.", "With the same couplings, quantum spins S would have mean-field and Curie–Weiss temperatures (S + 1)/S times as large as these classical ones.", "With a U the couplings and magnons may still be too strong. Classical spins order too low, which can hide that in the temperature.", "The remaining notes are on the crystal's structure and ground state.", "r²SCAN+U can choose the wrong magnetic order, or give one to a crystal that really has none."], "caution": "Some of these results are doubtful; see the notes after them.", "structure": {"cell": {"a": 4.284, "b": 6.071, "c": 13.318}, "sites": [["Rb", "4i", 0, 0, 0.2805], ["Ba", "2b", 0, 0.5, 0.5], ["Pu", "2d", 0.5, 0, 0.5], ["O", "2c", 0.5, 0.5, 0], ["O", "8l", 0, 0.2582, 0.1041]], "relaxed_in": "r²SCAN+U (U = 1 eV on Pu)", "starting_structure": "a calculated one from the Alexandria database"}, "values": {"neel_temperature_K": null}, "ground_state": {"method": "r²SCAN+U", "program": "dft", "energy_above_hull_meV_per_atom": 20, "magnetic_order": "antiferromagnetic"}, "notes_on_the_results": {"notes": ["Because of the f moments of Pu, none of the figures below is given as a value.", "They are fitted to E = −Σ J e·e over pairs of unit vectors, so a positive J favours parallel spins. There are 5 couplings, out to 8.6 Å, which take in those of longer bonds. The fit misses the energies by 0.00 meV per spin, where those energies span 7.8 meV per spin. The spins are Pu 2.0 μB, by the orders' net moments. Spin–orbit coupling is left out, and the functional describes the f moments of Pu badly, so what follows may be far from the truth.", "The chief couplings in meV, each with the first atom's number of such neighbours and how their spins lie: Pu–Pu −3.61 (2 at 4.28 Å, opposed), −0.25 (2 at 6.07 Å, opposed), +0.01 (4 at 7.43 Å, parallel), +0.02 (8 at 7.63 Å, half opposed), −0.05 (2 at 8.57 Å, parallel).", "All of one atom's couplings add up to: Pu +7.67 meV. In such a sum each counts as positive where it favours this order. In the model, parallel spins lie 7.6 meV per spin above this order, with the structure held.", "In the model this order is stable against every small turn, so no spiral, canting or other order lies lower.", "In a classical Monte Carlo (UppASD) it orders at 6.8 K, against 30 K in mean field. In one direction its order has next to no stiffness, since its layers or chains are hardly coupled or since couplings cancel, and a lone layer or chain of such spins never quite orders. So the Monte Carlo's figure is only an estimate: the temperature at which the order spreads across the finite sample that was simulated, or across one of its layers. Whether and where the real crystal orders would depend on its anisotropy and on quantum fluctuations, which are left out. The Curie–Weiss temperature is −29 K for these classical spins.", "Magnons, by UppASD's linear spin-wave theory without anisotropy: their band is 7.6 meV wide, and long waves travel at 4.7 km/s in the fastest direction. The long waves' speed in the slowest direction couldn't be settled.", "The remaining notes are on the crystal's structure and ground state.", "The ground state's moments on plutonium are the spins alone, without the orbital moments that spin–orbit coupling brings. The real moments on plutonium, and their order, may be quite different, or they may vanish."]}, "run_times": {"this_property": ["r²SCAN+U single point, 8 runs (18 atoms, spin-polarised): from 38 s (3×3×3 k-mesh) to 56 s (36 k-points) on 4 vCPUs (Intel Xeon), summing to 6.4 min.", "r²SCAN+U single point, 8 runs (36 atoms, spin-polarised): from 26 s (15 k-points) to 68 s (18 k-points) on 16 vCPUs, summing to 5.8 min.", "UppASD, classical Heisenberg Monte Carlo temperature scan with the model's ground state and spin waves (2 spins and 18 couplings per cell, supercells of some thousands of spins): 17 s on 16 vCPUs (Intel Xeon).", "Together these used 2.1 vCPU-hours."]}}